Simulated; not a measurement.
{"material": "amorphous La₅₁Ti₄₉ oxide", "nominal_atomic_percent": {"La": 18.58, "O": 63.57, "Ti": 17.85}, "how_its_cells_were_made": "The learned potential PET-MAD-S 1.6 cooled 6 melts of about 97 atoms (starting temperature 3600 to 4000 K) at 80 to 89 K/ps, with its pressure corrected to DFT's, to 45% of their starting temperature, and then to 300 K in a few ps. VASP, in r²SCAN+rVV10 without spin, then relaxed each glass's atoms and volume at 0 K. Springs kept the hot anions from pairing. So fast a quench leaves more disorder than a real glass has, and the composition may really crystallise or unmix.", "cells": 6, "density": {"method": "The volume that VASP's r²SCAN+rVV10 gave after the learned potential's quench.", "known_error": "It was 4% from the measured density (root mean square) in 45 oxide glasses and dense films.", "g_per_cm3": 5.26}, "thermal_conductivity": {"method": "Calculated by the harmonic theory of Allen and Feldman, in r²SCAN+rVV10 without spin, by our plane-wave PAW DFT code. That relaxed each cell's atoms again at its volume, to 0.003 eV/Å, and found its force constants by perturbation theory, at 500 eV and Γ. They were interpolated to 4×4×4 wavevectors, with the long-ranged forces of the Born charges. A mode's diffusivity sums its couplings to the others by the heat flux, and we gave that sum's delta function a Gaussian's standard deviation of 1 to 1.1 meV, which is four spacings of the lower half of the modes. The modes have Bose–Einstein statistics, and the structure is frozen at every temperature. Anharmonicity, the long free paths of sound waves, any electrons' heat and a film's interfaces are left out.", "known_error": "It usually reads low, and it failed its check on films. For about 55 bulk oxide glasses at room temperature, it gave a median 0.8 of the measured value, and 0.65 to 1.1 for eight in ten. About a quarter of those were measured as diffusivities, which we multiplied by our own heat capacities. For 19 oxide and nitride films the median was 0.8 too, but that range was 0.5 to 1.6, and it predicted the changes between one laboratory's films no better than assuming none. In–Zn and In–Ga–Zn oxides read 0.45 to 0.75, and no oxide of Hf or Zr could be checked. Other temperatures are nearly unchecked, and the cold values can be much lower still, as Si₃N₄'s was at 100 K.", "numerical_tests": "In tests on three to fourteen oxide cells each, other k-points, a higher cutoff or HSE06 moved the value at 300 K by under 2%. Twice the atoms moved Al₂O₃'s by 2%, and SiO₂'s by −1 ± 8%. VASP's force constants, with our own sum, agreed within 3% in two cells.", "cautions": ["Some of these results are doubtful; see the notes after them."], "at_300_k_w_per_m_k": 0.796, "its_standard_error_over_the_cells": 0.02, "by_cell_at_300_k_w_per_m_k": {"1": 0.85, "2": 0.781, "3": 0.808, "4": 0.723, "5": 0.758, "6": 0.854}, "thermal_diffusivity_at_300_k_mm2_per_s": 0.346, "by_temperature_w_per_m_k": {"100 K": 0.405, "150 K": 0.554, "200 K": 0.662, "250 K": 0.74, "300 K": 0.796, "400 K": 0.865, "500 K": 0.903, "600 K": 0.926}, "notes_on_the_results": {"cautions": ["In cells 3 and 6, some interpolated modes away from Γ are imaginary, and are left out."]}}, "minimum_thermal_conductivity": {"method": "Cahill and Pohl's formula, for comparison, with the speeds of sound from Voigt's averages of VASP's r²SCAN+rVV10 elastic constants. For those a learned potential proposed how the ions follow a strain.", "known_error": "For about 75 oxides and nitrides, the value at 300 K was a median 1.0 times the measured one, and 0.7 to 1.6 for eight in ten. Such cells' Young's moduli average about a fifth under the measured ones, so the speeds are probably a tenth low.", "longitudinal_and_transverse_speeds_km_per_s": [5.15, 2.58], "at_300_k_w_per_m_k": 0.88, "at_high_temperature_w_per_m_k": 0.99}, "thermodynamics": {"method": "Our harmonic sums over the same r²SCAN+rVV10 modes of our DFT code, at constant volume.", "known_error": "They weren't checked against measurements. They leave out anharmonicity, expansion, the glass transition and the configurational entropy.", "heat_capacity_j_per_g_k": {"100 K": 0.193, "150 K": 0.284, "200 K": 0.352, "250 K": 0.402, "300 K": 0.437, "400 K": 0.481, "500 K": 0.506, "600 K": 0.521}, "vibrational_entropy_at_300_k_j_per_k_and_mole_of_atoms": 21.5, "zero_point_energy_mev_per_atom": 63.5}, "vibrations": {"method": "Our sums over the same harmonic r²SCAN+rVV10 modes and Allen–Feldman diffusivities of our DFT code, with the cells pooled. A participation ratio is 1 where all atoms share a mode's energy equally.", "known_error": "They weren't checked against measurements. In four cells of various glasses, VASP's wavenumbers agreed within about 5 cm⁻¹ (root mean square). So small a cell describes the lowest band poorly, and overstates a localised mode's participation ratio.", "columns": ["per cent of the modes", "their mean diffusivity in mm²/s", "per cent of the conductivity at 300 K", "their mean participation ratio at Γ", "per cent of the infrared intensity at Γ, by the Born charges of every cell"], "by_wavenumber_per_cm": {"0 to 50": [2.3, 0.8, 6.8, 0.18, 0.2], "50 to 100": [8.7, 0.504, 16.0, 0.22, 1.3], "100 to 150": [10.4, 0.386, 14.5, 0.29, 3.3], "150 to 200": [9.2, 0.307, 9.8, 0.42, 6.8], "200 to 250": [9.1, 0.286, 8.8, 0.45, 8.2], "250 to 300": [9.1, 0.286, 8.3, 0.42, 7.3], "300 to 350": [8.3, 0.3, 7.6, 0.38, 9.6], "350 to 400": [7.7, 0.303, 6.6, 0.38, 9.5], "400 to 450": [6.9, 0.298, 5.4, 0.35, 8.9], "450 to 500": [5.8, 0.284, 4.0, 0.29, 7.0], "500 to 550": [4.6, 0.305, 3.2, 0.29, 8.9], "550 to 600": [3.9, 0.327, 2.6, 0.29, 7.3], "600 to 650": [3.6, 0.329, 2.2, 0.28, 9.3], "650 to 700": [2.7, 0.346, 1.5, 0.27, 5.2], "700 to 750": [3.1, 0.31, 1.4, 0.23, 3.7], "750 to 800": [2.9, 0.226, 0.9, 0.18, 2.2], "800 to 850": [1.5, 0.155, 0.3, 0.09, 0.9], "850 to 900": [0.3, 0.035, 0.0, 0.04, 0.3]}}, "dielectric_response": {"method": "Perturbation theory in r²SCAN+rVV10 by our DFT code, on a shifted 2×2×2 mesh, with the ions' part from the harmonic modes at Γ. One soft mode can dominate that part in a cell, so these are medians over every cell.", "known_error": "These weren't themselves checked against measurements. In 356 oxide cells both constants were a median 2% above those of a method in VASP, whose static constant erred by about 25% against measured oxides. That one was 1.6 to 1.8 times too high for five of nine films with much La or Zr, and only 0.4 to 0.6 of the four highest measured constants, those of Nb₂O₅, SrTa₂O₆, LaLuO₃ and a bismuth borate.", "electronic_dielectric_constant": 4.54, "static_dielectric_constant": 25.0, "mean_born_charges_e": {"La": 4.29, "O": -2.52, "Ti": 4.51}}, "run_times": ["r²SCAN+rVV10 relaxation, perturbation theory with a field and Allen–Feldman sums in our DFT code, 6 runs (96 to 99 atoms): 523 to 614 s each on 16 vCPUs (AMD EPYC)."]}